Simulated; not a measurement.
{"formula": "MgInSn2", "space_group": "P4/mmm", "property": "Bader charges", "method": {"name": "r²SCAN, with Bader's analysis of the density", "program": "our DFT code", "known_error": "In our tests on over 100 crystals, our DFT code's and VASP's mean charges of an element differed by 0.01 e in the median, and by about 0.3 e at most, in perchlorates, where our DFT code's match a calculation with all the electrons."}, "notes": ["A Bader charge is not an oxidation state: in a salt it's usually smaller, and in an alloy it also counts how the atoms share the space.", "Our own script averages the atoms' charges, and gives any maximum of the density on a bond between two like atoms of a non-metal or metalloid to those atoms.", "Electrons between the atoms, as in an electride, count as an atom's unless the density has a maximum there.", "The values leave out spin–orbit coupling.", "The remaining notes are on the crystal's structure and ground state.", "r²SCAN puts grey tin, the reference for Sn, about 0.1 eV per atom too far below white tin, the metal (against the real difference in Mehl et al., arXiv:2010.07168). So a metal's formation energy can be about 0.1 eV too high for each Sn atom, as our fit to measured intermetallics also finds, with a wide scatter. That changes its energy above the hull only where elemental Sn is a competing phase."], "structure": {"cell": {"a": 3.345, "c": 9.069}, "sites": [["Mg", "1a", 0, 0, 0], ["In", "1b", 0, 0, 0.5], ["Sn", "2h", 0.5, 0.5, 0.2281]], "relaxed_in": "r²SCAN", "starting_structure": "a calculated one from the Alexandria database"}, "values": {"mean_charges_e": {"Mg": 1.48, "In": 0.18, "Sn": -0.83}, "mean_basin_volumes_Å3": {"Mg": 7.7, "In": 25.6, "Sn": 34.1}}, "ground_state": {"method": "r²SCAN", "program": "our DFT code", "energy_above_hull_meV_per_atom": 114, "magnetic_order": "none"}, "notes_on_the_results": {"notes": ["The remaining notes are on the crystal's structure and ground state.", "The crystal's relaxation began in space group Cmmm with 4 atoms in the primitive cell, and ended within 0.03 Å of the higher symmetry of space group P4/mmm."]}, "run_times": {"this_property": ["Our DFT code, r²SCAN single point with Bader charges (4 atoms, 2,000 k-points): 27 s on 4 vCPUs (AMD EPYC)."]}}